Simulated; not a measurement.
{"formula": "LiTl2InCl6", "space_group": "Fm-3m", "property": "effective masses", "method": {"name": "r²SCAN+rVV10 without spin–orbit coupling or phonons, as the bare bands' conductivity masses, averaged over each edge's carriers at 300 K", "program": "The DFT code and BoltzTraP2 26.3.1", "known_error": "In our tests against HSE06 with spin–orbit coupling, r²SCAN's mean masses were 8% off for the electrons of 12 semiconductors and 13% off for the holes of nine, which were mostly too light."}, "notes": ["The distance to the next band is the least at one k-point, among the states within 0.1 eV of the edge.", "The remaining notes are on the crystal's structure and ground state.", "Without spin–orbit coupling, the gap in r²SCAN+rVV10 of a halide of Tl or Pb is typically about 10% too narrow."], "caution": "Some of these results are doubtful; see the notes after them.", "values": {"electron_mass_mₑ": 0.56, "electron_density_of_states_mass_mₑ": 0.55, "effective_density_of_conduction_states_at_300_K_per_cm3": 1e+19, "conduction_bottom_at": "Γ", "distance_to_the_next_conduction_band_eV": 3.02, "hole_mass_mₑ": 1.7, "hole_density_of_states_mass_mₑ": 8.1, "effective_density_of_valence_states_at_300_K_per_cm3": 5.8e+20, "valence_top_at": "X", "distance_to_the_next_valence_band_eV": 0.0}, "structure": {"cell": {"a": 9.985}, "sites": [["Li", "4a", 0, 0, 0], ["Tl", "8c", 0.25, 0.25, 0.25], ["In", "4b", 0.5, 0.5, 0.5], ["Cl", "24e", 0.2496, 0, 0]], "relaxed_in": "r²SCAN+rVV10", "starting_structure": "a calculated one from the Materials Project"}, "ground_state": {"method": "r²SCAN+rVV10", "program": "dft", "energy_above_hull_meV_per_atom": 6, "magnetic_order": "none"}, "notes_on_the_results": {"notes": ["The valence band comes within 0.02 eV of its top at Γ too.", "HSE06 puts a band edge in another valley, so the masses may differ from these.", "The remaining notes are on the crystal's structure and ground state.", "Another structure of this formula, one from Alexandria in space group P2_1/c, lies 6 meV per atom below the crystal."]}, "run_times": {"this_property": ["r²SCAN+rVV10 single point with band energies, 2 runs (10 atoms, 4×4×4 k-mesh): 4 s (bands at 1 k-point) and 5 s (bands at 16 k-points) on 4 vCPUs (AMD EPYC).", "r²SCAN+rVV10 single point with band energies, 4 runs (10 atoms, 4×4×4 k-mesh): from 7 s (bands at 186 k-points) to 16 s (bands at 320 k-points) on 16 vCPUs (Intel Xeon), summing to 48 s.", "BoltzTraP2, band interpolation and Boltzmann transport (10 atoms, 8 bands, 258 irreducible k-points): 6 s on 4 vCPUs (Intel Xeon).", "Together these used 14 vCPU-minutes."]}}